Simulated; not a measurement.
{"formula": "Cr5Os", "space_group": "P4/mmm", "property": "orbital make-up of the electronic states", "method": {"name": "r²SCAN, with Löwdin's projections of the states", "program": "our DFT code", "known_error": "In our tests on 61 crystals, our DFT code and VASP agreed within 0.05 eV on a centre and 1 point on a share nine times in ten, but another choice of orbitals often changes a share by 10 to 60% of itself, and typically moves a centre by 0.1 eV, or by 0.3 for an early metal's d and 0.7 for a metal's p."}, "notes": ["Our DFT code projects the states on free atoms' orbitals, made orthogonal by Löwdin's method, and our own script averages over energy, so counts and shares are approximate.", "A shell's centre is the mean energy of the middle 80% of its filled states, over all its element's atoms, and its marks are the means around their 10% and 90% points. Its count includes its share of the bonds, so a formally empty shell has one too.", "Energies are from the Fermi level, and states are counted down to −12 eV, or −17 for Cr 3d. A shell may have gaps between its marks, so its centre is a mean and needn't be a level. Weight in a distant band can pull a mark far out, and the centre too.", "Densities of states are of both spins, and are converged to about 5%, except beside narrow peaks and in dips. Those at the Fermi level are averaged over about 0.1 eV, so beside a steep edge they take in its tail.", "The rest of the states lies in shells that aren't named, such as most elements' outer s, or in no orbital, as between the atoms. Most metals' empty p shells aren't projected on, so their neighbours' counts and shares take in part of that weight.", "These states are calculated without spin–orbit coupling, which would split Os 5d.", "The remaining notes are on the crystal's structure and ground state.", "r²SCAN puts the magnetic metals Cr, Fe and Co too low in energy beside many of their compounds, so one that has been made can seem unstable, most of all where that element is among its competing phases.", "r²SCAN can give a metal moments that are too large, or that the real one lacks, and can choose the wrong order."], "values": {"filled_shells": {"Cr 3d": {"electrons_per_atom": 5.0, "centre_eV": -2.86, "lower_mark_eV": -4.6, "upper_mark_eV": -1.4}, "Os 5d": {"electrons_per_atom": 6.9, "centre_eV": -3.62, "lower_mark_eV": -5.6, "upper_mark_eV": -1.2}}, "states_at_the_fermi_level_per_eV_per_atom": 0.5, "mean_states_per_eV_per_atom_in_ranges_from_the_fermi_level": {"−1.5 to 0 eV": 0.43, "−0.3 to 0 eV": 0.35, "0 to 0.3 eV": 0.81, "0 to 1.5 eV": 1.62}, "shares_at_the_fermi_level_percent": {"Cr 3d": 69, "Os 5d": 27, "the rest": 4}, "states_at_the_fermi_level_per_eV_per_atom_of_its_element": {"Cr 3d": 0.42, "Os 5d": 0.81}}, "structure": {"cell": {"a": 2.924, "c": 9.032}, "sites": [["Cr", "1a", 0, 0, 0], ["Cr", "2g", 0, 0, 0.3226], ["Cr", "2h", 0.5, 0.5, 0.1635], ["Os", "1d", 0.5, 0.5, 0.5]], "relaxed_in": "r²SCAN", "starting_structure": "a calculated one from the Alexandria database"}, "ground_state": {"method": "r²SCAN", "program": "our DFT code", "energy_above_hull_meV_per_atom": 89, "magnetic_order": "ferrimagnetic"}, "notes_on_the_results": {"notes": ["Within 1.5 eV of the Fermi level the density of states, per eV and atom and averaged over about 0.1 eV, is highest (2.20) at +1.35 eV. Within 1.5 eV of the Fermi level it is lowest (0.31) at −0.25 eV."]}, "run_times": {"this_property": ["Our DFT code, r²SCAN single point with density of states (6 atoms, 576 k-points, 3,872-point k-mesh for the density of states, spin-polarised): 40 s on 16 vCPUs (Intel Xeon)."]}}